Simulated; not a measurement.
{"formula": "CoNi2InN", "space_group": "P4/mmm", "property": "magnetic ground state among collinear orders", "method": {"name": "r²SCAN", "program": "dft", "known_error": "On metals of V to Ni other than oxides and halides in our tests, it told rightly whether a magnet has a net moment or is an antiferromagnet in 82 of 96, made strong magnets' net moments 14% too large on average, and gave moments to 13 of 22 that have no magnetic order. Its competing phases and elements may have used any of our builds. Put on one zero, their energies agreed within 0.13 meV per atom in nine of ten, but about one magnetic run in fifty ended in another state."}, "notes": ["The moments are spins alone, and a site's is that within a sphere whose radius is about 0.4 of its atom's shortest bond.", "Moments that are too large can reverse the polarisation's sign, as they do in iron.", "In our tests r²SCAN made most magnetic metals' net moments too large, a few by over half. A weak moment can be several times too large, and even a large one may not be real.", "r²SCAN puts the magnetic metals Cr, Fe and Co too low in energy beside many of their compounds, so this crystal's energy above the hull may be too high."], "caution": "Some of these results are doubtful; see the notes after them.", "values": {"magnetic_order": "ferromagnetic", "kind_of_order_is_decided_in_this_method": false, "net_moment_μB_per_formula_unit": 1.3, "magnetisation_T": 0.27, "site_moments_μB": {"Co": 1.15, "Ni": 0.04, "N": 0.09}, "spin_polarisation_at_fermi_level_percent": -66, "list_of_orders": [{"order": "parallel spins", "energy_meV_per_magnetic_atom": 0}, {"order": "spins opposed in none of the Co–Co pairs at 3.76 Å and 1/4 at 3.88 Å", "energy_meV_per_magnetic_atom": 8.4}, {"order": "spins opposed in none of the Co–Co pairs at 3.76 Å and half at 3.88 Å", "energy_meV_per_magnetic_atom": 44}, {"order": "spins opposed in all of the Co–Co pairs at 3.76 Å and none at 3.88 Å", "energy_meV_per_magnetic_atom": 69}]}, "structure": {"cell": {"a": 3.876, "c": 3.76}, "sites": [["Co", "1a", 0, 0, 0], ["Ni", "2e", 0, 0.5, 0.5], ["In", "1c", 0.5, 0.5, 0], ["N", "1b", 0, 0, 0.5]], "relaxed_in": "r²SCAN", "starting_structure": "a calculated one from the Alexandria database"}, "ground_state": {"method": "r²SCAN", "program": "dft", "energy_above_hull_meV_per_atom": 42}, "notes_on_the_results": {"notes": ["By their coarse meshes of k-points, the list's energies can be several meV off.", "The polarisation is averaged over about 0.1 eV, and is negative since it favours the minority spin.", "The magnetic order is undecided, since the lowest states are too close to rank with confidence. One of them has opposed spins and no net moment, and the values are for another. The pairs that N bridges at over 140° are Co–N–Co at 3.76 Å (180°).", "This is the lowest state found from eight collinear starts. The list's distances and energies, per Co, are from rougher runs with fewer k-points, on the structure relaxed from parallel spins. With the two compared states relaxed and with the full k-points, the best other state lies 0.7 meV per Co higher. The best other state turns over less often than the simplest orders do, as with two layers up and two down, or unevenly, as with one spin in four. Against parallel spins, the lowest of the simplest lies at +43 meV per Co with the full k-points. The list leaves out further states, from +72 up."]}}